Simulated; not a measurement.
{"formula": "Mg3AsN", "space_group": "Pm-3m", "property": "electronic permittivity and Born charges", "method": {"name": "HSE06 perturbation theory, with the ions held, on the structure from r²SCAN", "program": "dft", "known_error": "In our tests of HSE06 on 19 crystals without moments, the electronic permittivity was typically 2% from the measured one, and at worst 35% too low."}, "notes": ["The indices and the reflectance, at normal incidence, hold well below the gap and above the vibrations, and the polarisability is by Clausius and Mossotti's relation.", "Tensors have x along a and y in the plane of a and b, and a Born tensor is that of the atom at its site's listed position, with a row for each direction of the field.", "The structure's stability wasn't tested in HSE06.", "The remaining notes are on the crystal's structure and ground state.", "The gap in r²SCAN is typically 20 to 30% too narrow, by our tests."], "values": {"electronic_permittivity": 8.61, "refractive_index": 2.93, "principal_refractive_indices": [2.934, 2.934, 2.934], "birefringence": 0.0, "reflectance_below_the_gap": 0.242, "electronic_polarisability_Å3_per_formula_unit": 12.7, "electronic_permittivity_tensor": [[8.61, 0, 0], [0, 8.61, 0], [0, 0, 8.61]], "born_charges_e": [{"site": "Mg", "mean": 2.34, "tensor": [[1.69, 0, 0], [0, 2.67, 0], [0, 0, 2.67]]}, {"site": "As", "mean": -3.43}, {"site": "N", "mean": -3.59}]}, "structure": {"cell": {"a": 4.204}, "sites": [["Mg", "3c", 0, 0.5, 0.5], ["As", "1a", 0, 0, 0], ["N", "1b", 0.5, 0.5, 0.5]], "relaxed_in": "r²SCAN", "starting_structure": "a calculated one from the Materials Project"}, "ground_state": {"method": "r²SCAN", "program": "dft", "energy_above_hull_meV_per_atom": 0, "magnetic_order": "none"}, "run_times": {"this_property": ["HSE06 single point (5 atoms, 54 k-points): 4 s on 16 vCPUs (AMD EPYC).", "HSE06 DFPT permittivity and Born charges with their ground state (5 atoms, 54 k-points, 288-point k-mesh for the field's response in a reduced basis, 768-point k-mesh for the sum of the electric susceptibility, 3×3×3 k-mesh for the exact exchange in that response): 2.0 min on 16 vCPUs (Intel Xeon).", "Together these used 34 vCPU-minutes."]}}